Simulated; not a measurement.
{"material": "amorphous SiO₂/largely crystalline HfO₂ with an oxide layer of 75% Zr and 25% Mg", "family": "dipole layers between amorphous silica and largely crystalline hafnia", "design": {"dopant": "Mg", "codopant": "Zr", "share": 75}, "added_cations_1e14_per_cm2": {"Mg": 1.81, "Zr": 5.44}, "method": "Learned potentials made this structure. NEP89 quenched the two films, and PET-MAD relaxed them, and then, with every mass set to 25 u, melted the middle of the stack at 5000 K, held it at 3200 K for 4.5 ps, cooled it to 1400 K in 9 ps and then to 100 K, and relaxed it. r²SCAN at 500 eV (PAW, Γ point, dipole correction) then relaxed it for up to 12 steps, towards 0.12 eV/Å. Atoms tagged 0 stayed where the potentials put them, and those tagged 2 moved as one body. The undoped stacks' and crystalline oxides' values were calculated beforehand in the DFT code, with the same PAW files. A threshold shift is the vacuum step of a blank, which is the same stack with a layer of HfO₂, less this stack's.", "check_against_measurements": "This method missed its check: for six elements, differences between mean shifts were 0.32 V off, where 0.25 was allowed and predicting no change gives 0.44. That supports a large change's direction, and not its size. The other quantities are unchecked. No measured shift was compared for Zr.", "limits": "There is no silicon channel, gate metal or fixed charge, and the layer was put at the interface by hand. The potentials have no explicit long-range electrostatics. PET-MAD's energies favour large dipoles more than r²SCAN's do, so it probably exaggerates differences between layers. The slab's free faces can set its gap. The melt's height is fixed by an assumed volume for each oxide, which the added thickness mostly repeats.", "note": "This is one small glass. Its step scatters from glass to glass by 0.6 to 1.2 V, depending on the layer, so only the mean of many is a prediction. A state's shares are as the DFT code divides it among the atoms, and another division would give other shares.", "zero_of_the_shifts": "The blank only adds HfO₂ to HfO₂, which should shift nothing, yet its vacuum step lies 0.26 ± 0.05 V from that of the stack with no layer, for an unknown cause. So the zero of these shifts is unsure by about that much, and those from the blank were mostly more negative than the measured ones. This layer's mean shift is negative from the blank and positive from the stack with no layer, so the calculation doesn't show which way it moves a threshold.", "threshold_shift_of_all_cells_V": {"mean": -0.092, "standard_error": 0.061, "cells": 128, "mean_from_the_stack_with_no_layer": 0.173}, "r2SCAN": {"vacuum_step_hafnia_less_silica_eV": -1.733, "slab_gap_eV": 3.738, "highest_filled_state_shares": {"O": 0.95, "Si": 0.0, "Hf": 0.05, "Zr": 0.0, "Mg": 0.0}, "lowest_empty_state_shares": {"O": 0.46, "Si": 0.0, "Hf": 0.53, "Zr": 0.01, "Mg": 0.0}, "threshold_shift_V": 0.058, "largest_force_left_eV_per_angstrom": 0.114, "dopants": {"Mg": {"effective_coordination_number": 4.56, "oxygen_bond_angstrom": 2.078, "share_of_its_oxygens_on_Si": 0.11, "share_of_its_oxygens_on_Hf": 0.78}, "Zr": {"effective_coordination_number": 5.05, "oxygen_bond_angstrom": 2.054, "share_of_its_oxygens_on_Si": 0.39, "share_of_its_oxygens_on_Hf": 0.68}}, "Si_O_Si_bridges": 42, "oxygens_on_one_Si": 12, "O_O_bonds": 0}, "structure_from_the_learned_potentials": {"cell_angstrom": [10.5, 10.5, 29.0], "elements": "O O O Si O O O Si Si Si O O O O Si O O O O O O O O O O Si Si O O O Si Si O Si O O Si O O O Si Si Si O Si O O Si O O O O O O O O Si O Si O O Si Si O Si O Si Si O Si O O O Hf O O Hf O O Hf O O O Hf O O Hf Hf Hf O O Hf Hf O O O Hf Hf O O O O O O O Hf O Hf Hf Hf O O O O O O O Hf O O Hf O O Hf O Hf O O O Hf Hf O Hf O O O O O O O O Hf Hf O O O O O Zr O Mg O O O O Zr Zr Zr O O O Zr O Mg Zr O", "tags": "1001110110101101100000101001101011100010000010100111001000101100001101112212211111121222211122112122221221111212122211112211211111112121122221211111111111111111111111", "positions_angstrom": [[6.885, 9.947, 12.522], [8.244, 7.063, 5.233], [1.873, 1.411, 7.052], [2.135, 4.547, 10.808], [1.905, 4.659, 12.392], [2.184, 6.052, 10.198], [1.326, 9.439, 7.322], [7.35, 6.478, 11.035], [10.206, 2.867, 9.679], [7.905, 9.722, 8.529], [7.477, 2.747, 12.097], [9.821, 8.393, 6.512], [6.344, 7.753, 10.999], [9.79, 3.801, 12.972], [4.308, 3.884, 6.442], [2.295, 10.297, 12.179], [5.86, 3.188, 10.169], [9.495, 9.501, 8.858], [7.973, 9.884, 5.318], [5.726, 4.216, 5.718], [7.394, 2.097, 5.586], [3.8, 10.243, 7.547], [9.196, 4.832, 17.097], [7.485, 3.846, 7.635], [7.609, 6.029, 9.476], [7.238, 3.66, 6.022], [0.405, 1.994, 6.802], [1.148, 3.505, 10.045], [8.625, 6.932, 11.966], [1.698, 5.361, 7.788], [3.798, 7.791, 13.603], [2.68, 9.256, 8.169], [1.256, 0.295, 14.547], [3.236, 9.399, 11.209], [9.733, 1.998, 10.988], [7.784, 0.582, 7.648], [1.443, 4.853, 6.258], [3.001, 4.612, 5.747], [3.594, 3.956, 10.57], [8.394, 4.509, 5.244], [8.338, 4.94, 8.493], [3.43, 1.327, 7.442], [1.965, 6.646, 8.728], [0.536, 7.417, 8.785], [6.282, 9.364, 11.145], [4.382, 4.26, 8.046], [9.212, 4.124, 9.563], [0.031, 8.687, 7.914], [7.431, 8.528, 7.49], [2.488, 9.47, 9.776], [4.752, 9.9, 11.017], [5.421, 7.709, 13.699], [0.649, 3.451, 6.165], [0.347, 5.81, 5.455], [7.078, 9.94, 9.862], [4.195, 2.248, 6.355], [9.213, 5.822, 5.77], [9.158, 5.789, 7.397], [6.207, 3.662, 11.709], [9.852, 1.128, 5.922], [3.175, 6.606, 14.492], [1.776, 9.654, 13.584], [8.248, 0.815, 6.094], [3.086, 7.684, 8.109], [8.273, 8.459, 6.075], [10.147, 2.132, 8.197], [6.29, 7.456, 15.047], [4.444, 3.313, 9.384], [3.798, 1.894, 8.914], [9.027, 2.493, 12.396], [3.366, 7.964, 12.042], [6.589, 5.233, 11.742], [9.171, 1.004, 21.491], [5.247, 9.841, 22.192], [5.296, 2.517, 19.677], [3.974, 2.698, 23.389], [5.446, 6.161, 21.879], [7.249, 6.949, 20.852], [9.515, 7.935, 20.969], [2.125, 4.153, 19.754], [0.47, 2.801, 19.963], [9.85, 5.673, 19.898], [8.978, 1.374, 13.627], [2.867, 7.724, 23.136], [7.125, 7.14, 17.705], [1.079, 4.374, 21.696], [5.34, 2.628, 21.849], [7.801, 0.961, 23.027], [0.409, 6.37, 21.679], [10.472, 10.072, 19.4], [7.833, 9.456, 18.757], [3.67, 0.467, 19.062], [2.627, 4.377, 22.998], [3.428, 9.678, 23.584], [8.892, 3.707, 21.194], [2.013, 6.255, 20.188], [0.008, 2.572, 21.956], [1.12, 9.145, 17.926], [6.046, 8.109, 22.681], [6.895, 5.949, 23.376], [3.833, 4.281, 21.353], [6.361, 4.347, 21.472], [8.844, 9.254, 14.448], [8.761, 9.482, 22.989], [1.172, 8.319, 22.226], [0.32, 6.011, 16.917], [0.775, 2.801, 15.044], [3.494, 7.508, 19.508], [5.497, 4.442, 19.16], [8.022, 7.583, 22.55], [5.034, 9.385, 19.736], [9.17, 2.631, 23.509], [7.091, 3.882, 15.081], [1.496, 2.707, 23.561], [1.597, 6.132, 23.44], [1.151, 0.715, 22.021], [2.588, 0.041, 17.336], [6.075, 8.94, 17.928], [8.178, 0.828, 16.225], [5.845, 3.773, 17.252], [10.258, 9.811, 21.427], [3.9, 7.751, 21.477], [1.972, 7.314, 17.304], [1.863, 2.91, 16.883], [6.184, 0.018, 23.767], [7.276, 5.177, 16.59], [5.072, 6.269, 19.879], [2.467, 9.294, 19.521], [2.763, 2.392, 18.771], [8.47, 7.024, 19.243], [9.372, 3.81, 19.12], [0.923, 4.435, 18.157], [7.933, 4.275, 22.874], [4.384, 7.765, 17.666], [6.464, 0.9, 21.462], [1.962, 4.857, 15.972], [10.066, 7.57, 17.948], [6.694, 2.714, 23.357], [9.325, 6.007, 22.886], [3.85, 0.902, 21.513], [4.052, 5.989, 23.398], [10.157, 1.083, 15.38], [2.726, 1.097, 23.16], [5.18, 0.398, 17.62], [3.233, 9.198, 14.347], [7.47, 4.951, 18.878], [0.078, 1.938, 17.258], [3.594, 4.989, 18.273], [9.427, 7.573, 13.692], [7.748, 6.762, 14.931], [6.349, 1.952, 18.006], [10.336, 9.997, 16.719], [6.289, 8.944, 15.765], [5.499, 6.21, 15.829], [8.171, 2.177, 18.707], [5.34, 3.031, 14.826], [9.064, 0.462, 18.14], [0.832, 4.497, 14.0], [3.55, 2.472, 15.836], [0.752, 8.427, 13.37], [5.122, 3.396, 12.899], [3.53, 6.217, 16.497], [10.435, 6.155, 14.888], [3.918, 0.409, 15.832], [7.347, 0.058, 14.356], [5.6, 1.078, 14.809]]}, "structure_after_r2SCAN": {"cell_angstrom": [10.5, 10.5, 29.0], "elements": "O O O Si O O O Si Si Si O O O O Si O O O O O O O O O O Si Si O O O Si Si O Si O O Si O O O Si Si Si O Si O O Si O O O O O O O O Si O Si O O Si Si O Si O Si Si O Si O O O Hf O O Hf O O Hf O O O Hf O O Hf Hf Hf O O Hf Hf O O O Hf Hf O O O O O O O Hf O Hf Hf Hf O O O O O O O Hf O O Hf O O Hf O Hf O O O Hf Hf O Hf O O O O O O O O Hf Hf O O O O O Zr O Mg O O O O Zr Zr Zr O O O Zr O Mg Zr O", "tags": "1001110110101101100000101001101011100010000010100111001000101100001101112212211111121222211122112122221221111212122211112211211111112121122221211111111111111111111111", "positions_angstrom": [[6.843, 9.724, 12.477], [8.244, 7.063, 5.233], [1.873, 1.411, 7.052], [2.102, 4.514, 10.769], [1.838, 4.606, 12.347], [2.144, 6.03, 10.193], [1.326, 9.439, 7.322], [7.299, 6.452, 10.966], [10.171, 2.845, 9.671], [7.905, 9.722, 8.529], [7.353, 2.607, 12.021], [9.821, 8.393, 6.512], [6.229, 7.672, 10.87], [9.638, 3.719, 12.846], [4.308, 3.884, 6.442], [2.3, 10.328, 12.149], [5.858, 3.213, 10.102], [9.495, 9.501, 8.858], [7.973, 9.884, 5.318], [5.726, 4.216, 5.718], [7.394, 2.097, 5.586], [3.8, 10.243, 7.547], [9.184, 4.61, 16.813], [7.485, 3.846, 7.635], [7.556, 6.012, 9.42], [7.238, 3.66, 6.022], [0.405, 1.994, 6.802], [1.126, 3.45, 10.034], [8.588, 6.975, 11.828], [1.698, 5.361, 7.788], [3.737, 7.69, 13.443], [2.68, 9.256, 8.169], [1.243, 0.16, 14.532], [3.204, 9.422, 11.154], [9.65, 1.922, 10.918], [7.784, 0.582, 7.648], [1.443, 4.853, 6.258], [3.001, 4.612, 5.747], [3.571, 3.954, 10.544], [8.394, 4.509, 5.244], [8.338, 4.94, 8.493], [3.43, 1.327, 7.442], [1.965, 6.646, 8.728], [0.536, 7.417, 8.785], [6.223, 9.273, 11.065], [4.382, 4.26, 8.046], [9.213, 4.135, 9.57], [0.031, 8.687, 7.914], [7.431, 8.528, 7.49], [2.431, 9.517, 9.749], [4.727, 9.89, 10.959], [5.347, 7.509, 13.481], [0.649, 3.451, 6.165], [0.347, 5.81, 5.455], [7.07, 9.912, 9.857], [4.195, 2.248, 6.355], [9.213, 5.822, 5.77], [9.158, 5.789, 7.397], [6.174, 3.64, 11.651], [9.852, 1.128, 5.922], [3.087, 6.53, 14.332], [1.765, 9.589, 13.496], [8.248, 0.815, 6.094], [3.086, 7.684, 8.109], [8.273, 8.459, 6.075], [10.147, 2.132, 8.197], [6.244, 7.221, 14.798], [4.43, 3.315, 9.367], [3.798, 1.894, 8.914], [8.904, 2.38, 12.315], [3.288, 7.951, 11.906], [6.632, 5.187, 11.728], [9.099, 0.691, 21.194], [5.176, 9.528, 21.894], [5.224, 2.178, 19.344], [3.902, 2.385, 23.092], [5.375, 5.848, 21.582], [7.187, 6.618, 20.556], [9.445, 7.63, 20.682], [2.07, 3.857, 19.493], [0.403, 2.498, 19.679], [9.79, 5.385, 19.574], [8.871, 1.244, 13.519], [2.795, 7.411, 22.838], [7.089, 6.894, 17.417], [1.007, 4.061, 21.399], [5.269, 2.315, 21.552], [7.729, 0.648, 22.73], [0.338, 6.057, 21.382], [10.474, 9.804, 19.166], [7.808, 9.135, 18.583], [3.671, 0.254, 18.816], [2.555, 4.064, 22.701], [3.356, 9.366, 23.287], [8.833, 3.42, 20.9], [1.958, 5.955, 19.928], [-0.063, 2.259, 21.659], [1.111, 8.94, 17.684], [5.975, 7.797, 22.384], [6.824, 5.636, 23.079], [3.762, 3.968, 21.056], [6.29, 4.034, 21.175], [8.921, 9.222, 14.362], [8.689, 9.169, 22.692], [1.101, 8.006, 21.929], [0.296, 5.808, 16.744], [0.636, 2.607, 14.861], [3.422, 7.214, 19.207], [5.435, 4.116, 18.848], [7.95, 7.27, 22.253], [5.019, 9.104, 19.492], [9.098, 2.318, 23.211], [7.112, 3.644, 14.827], [1.424, 2.394, 23.264], [1.526, 5.82, 23.143], [1.079, 0.402, 21.723], [2.526, -0.145, 17.109], [6.037, 8.687, 17.707], [7.997, 0.633, 16.152], [5.773, 3.499, 16.909], [10.187, 9.498, 21.13], [3.829, 7.438, 21.18], [1.98, 7.058, 17.181], [1.787, 2.678, 16.627], [6.113, -0.295, 23.47], [7.264, 4.936, 16.316], [4.995, 5.94, 19.582], [2.467, 9.039, 19.254], [2.699, 2.129, 18.518], [8.411, 6.767, 18.963], [9.329, 3.509, 18.805], [0.894, 4.175, 17.901], [7.861, 3.962, 22.577], [4.388, 7.496, 17.39], [6.392, 0.587, 21.165], [1.904, 4.647, 15.724], [10.034, 7.364, 17.715], [6.623, 2.401, 23.06], [9.254, 5.694, 22.589], [3.779, 0.589, 21.216], [3.98, 5.676, 23.101], [10.032, 0.876, 15.226], [2.655, 0.784, 22.862], [5.14, 0.111, 17.348], [3.235, 9.103, 14.222], [7.395, 4.652, 18.534], [-0.074, 1.76, 17.083], [3.544, 4.684, 17.971], [9.426, 7.53, 13.558], [7.725, 6.601, 14.673], [6.379, 1.651, 17.566], [10.232, 9.805, 16.576], [6.263, 8.714, 15.518], [5.468, 5.938, 15.54], [8.085, 1.914, 18.518], [5.283, 2.891, 14.665], [9.007, 0.197, 18.015], [0.691, 4.347, 13.869], [3.476, 2.275, 15.613], [0.763, 8.364, 13.226], [5.028, 3.398, 12.782], [3.501, 5.964, 16.244], [10.411, 6.08, 14.73], [3.83, 0.227, 15.592], [7.235, -0.154, 14.296], [5.534, 0.939, 14.627]]}, "run_times": ["melt and quench of 2 cells with the learned potential PET-MAD, 64 runs (166 atoms): 2,265 to 5,915 s each on 4 vCPUs (AMD EPYC, Intel Xeon).", "r²SCAN relaxation, 128 runs (166 atoms): 116 to 1,186 s each on 16 vCPUs (AMD EPYC, Intel Xeon).", "HSE06 single point, 4 runs (166 atoms): 663 to 795 s each on 16 vCPUs (AMD EPYC, Intel Xeon)."]}